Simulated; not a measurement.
{"formula": "GeSeS", "space_group": "P2_1/c", "property": "relaxed structure and formation energy", "method": {"name": "r²SCAN+rVV10", "program": "dft", "known_error": "On layered crystals in our tests, it missed measured formation enthalpies by 0.08 eV per atom and volumes by 1.9% on average. Its competing phases and elements may have used any of our builds. Put on one zero, their energies agreed within 0.13 meV per atom in nine of ten, but about one magnetic run in fifty ended in another state."}, "notes": ["A learned potential took the relaxation's first steps, and DFT finished it. No distortion of lower symmetry was looked for, except any that an order of spins or orbitals brings, so the crystal may be unstable against one.", "The hull is built from a list of measured and predicted phases of these elements, in the same method. Most of those were relaxed by a learned potential and then loosely by DFT, which in a few left the potential's cell as it was.", "The formation energy is relative to diamond Ge, trigonal Se and orthorhombic S₈.", "Our list of phases has no other structure of this formula, so none was compared.", "The gap in r²SCAN+rVV10 is typically 20 to 30% too narrow, by our tests."], "values": {"formation_energy_eV_per_atom": -0.344, "energy_above_hull_meV_per_atom": 7, "cohesive_energy_eV_per_atom": 3.62, "band_gap_eV": 1.96, "gap_is_direct": false, "least_direct_gap_eV": 2.26, "density_g_per_cm3": 3.95, "volume_Å3_per_atom": 25.74, "magnetic_order": "none", "dimensions_of_bonding": 2, "is_polar": false, "nearest_neighbours_Å": {"Ge–S": 2.22, "Ge–Se": 2.37}, "neighbours": {"Ge": "2 S at 2.22 and 2.23 Å and 2 Se at 2.37 and 2.38 Å [GeS₂Se₂ tetrahedron, angles 99 to 120°]", "Se": "2 Ge at 2.37 and 2.38 Å (81° apart)", "S": "2 Ge at 2.22 and 2.23 Å (105° apart)"}, "shortest_distances_of_other_pairs_Å": {"Ge–Ge": 3.08}, "lowest_mixture_of_other_formulas": [{"formula": "GeS2", "space_group": "I-42d", "share_of_atoms": 0.5, "formation_energy_eV_per_atom": -0.399, "structure_is_from": "the Materials Project"}, {"formula": "GeSe2", "space_group": "I-42d", "share_of_atoms": 0.5, "formation_energy_eV_per_atom": -0.301, "structure_is_from": "the Materials Project"}], "energy_above_that_mixture_meV_per_atom": 7}, "measured": ["Measured on GeSSe (β): density 3.6 g/cm³ (after shock compression).", "Measured on GeSSe (α): density 4 g/cm³."], "structure": {"cell": {"a": 6.207, "b": 8.434, "c": 5.989, "beta": 99.86}, "sites": [["Ge", "4e", 0.1269, 0.1388, 0.1275], ["Se", "4e", 0.2529, 0.6076, 0.5073], ["S", "4e", 0.2533, 0.1385, 0.4985]], "relaxed_in": "r²SCAN+rVV10", "before_relaxation": {"source": "a calculated one, made by putting other elements into a structure from the Materials Project or the Crystallography Open Database and relaxing it with the learned potential PET-OMat", "space_group": "P2_1/c", "cell": {"a": 6.959, "b": 8.643, "c": 6.16, "beta": 103.35}, "sites": [["Ge", "4e", 0.1182, 0.1396, 0.1218], ["Se", "4e", 0.2306, 0.6055, 0.5161], ["S", "4e", 0.24, 0.1472, 0.4937]]}}, "notes_on_the_results": {"notes": ["Through its 2 Se and 2 S, Ge shares an edge with 1 Ge, and corners with 2 Ge (Ge–S–Ge 105°).", "The strongest bonds, judged by their lengths, form layers, and the shortest contact between those is Se–Se at 3.58 Å.", "No moments survive from a start with parallel spins.", "The band gap is indirect, from Γ to a point near k = (0.43, 0, −0.33). The least direct gap lies at a point near k = (0.45, 0, −0.1). Here k is in the reciprocal axes of the conventional cell."]}, "run_times": {"relaxation_and_ground_state": ["The learned potential PET-MAD, first guess at the structure, which DFT may not use (12 atoms): 11 s on 4 vCPUs (Intel Xeon).", "r²SCAN+rVV10 single point (12 atoms, 36 k-points, spin-polarised): 10 s on 4 vCPUs (AMD EPYC).", "r²SCAN+rVV10 relaxation, 2 runs (12 atoms): 12 s (126 k-points, 2 steps) and 21 s (36 k-points, 10 steps) on 4 vCPUs (AMD EPYC).", "r²SCAN+rVV10 single point with band energies, 3 runs (12 atoms, 36 k-points): from 7 s (bands at 30 k-points) to 10 s (bands at 95 k-points) on 16 vCPUs (AMD EPYC), summing to 25 s.", "r²SCAN+rVV10 single point with band energies (12 atoms, 36 k-points, bands at 10 k-points): 10 s on 4 vCPUs (AMD EPYC).", "Together these used 11 vCPU-minutes."]}}